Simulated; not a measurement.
{"formula": "LuFeO3", "space_group": "Pnma", "property": "relaxed structure and ground state", "method": {"name": "r²SCAN+D3", "program": "dft", "in_general": "The crystal is relaxed with density functional theory in a plane-wave PAW code, using r²SCAN+D3, with spin. That is r²SCAN, a meta-GGA functional, with the D3(BJ) correction for dispersion forces. DFT starts from a learned potential's guess (PET-MAD or PET-OMat) where that lies near the starting structure, and from the starting structure too where the guess goes far. A few collinear magnetic orders are tried wherever a moment survives, and the relaxation keeps the starting symmetry unless such an order lowers it. All this is at 0 K, for perfectly ordered crystals, without zero-point energy, spin–orbit coupling or a Hubbard U. D3 adds an attraction between pairs of atoms, whose strength goes by their elements and their numbers of neighbours. It is used with Becke–Johnson damping and without its three-body term. D4 has one, but its pair terms differ too, since they depend on charges and have other fitted numbers. In the binding between layers, chains or molecules, that difference outweighed the triples in about half of 38 crystals that we compared. For some elements the pairs' strength can change abruptly with the number of neighbours, which put steps of up to 75 meV per atom in the energies of their measured crystals as we scaled the cells. Such steps turned up with Cr, Mn, Fe, Co, Ni, Ge, Mo, Tc, Ru, Pd, In, Sn, W, Re, Tl and Pb, though seldom with some of them."}, "notes": ["The dispersion term of r²SCAN+D3 can change abruptly with an atom's number of neighbours. As we scaled measured crystals' cells, this put steps of up to 43 meV per atom in the energies of some with Fe. We didn't check this crystal or its elements' references for such a step. One could make its cell and energy wrong."], "values": {"volume_Å3_per_atom": 10.8, "density_g_per_cm3": 8.57, "formation_energy_eV_per_atom": -2.814, "band_gap_eV": 1.66, "least_direct_gap_eV": 1.66, "magnetic_order": "antiferromagnetic", "net_spin_moment_μB_per_formula_unit": 0.0, "largest_atomic_spin_moment_μB": 3.79}, "structure": {"cell": {"a": 5.543, "b": 7.533, "c": 5.173}, "sites": [["Lu", "4c", 0.0738, 0.25, 0.4777], ["Fe", "4a", 0, 0, 0], ["O", "4c", 0.4538, 0.25, 0.6233], ["O", "8d", 0.1927, 0.5624, 0.6889]], "relaxed_in": "r²SCAN+D3", "starting_structure": "a measured one from the Crystallography Open Database", "before_relaxation": {"space_group": "Pnma", "cell": {"a": 5.547, "b": 7.565, "c": 5.213}, "sites": [["Lu", "4c", 0.0715, 0.25, 0.48], ["Fe", "4a", 0, 0, 0], ["O", "4c", 0.4539, 0.25, 0.6199], ["O", "8d", 0.1929, 0.5621, 0.6893]]}}, "measured": ["Measured at an unlisted temperature: a = 5.547 Å, b = 7.565 Å and c = 5.213 Å (Marezio et al., Acta Crystallographica B 26, 2008, 1970; COD 2107090). The relaxed volume is 1.3% smaller. In the measured cell, the relaxed fractional coordinates put every atom within 0.02 Å of its measured place."], "notes_on_the_results": {"notes": ["Relaxed LuFeO₃: space group Pnma, 20 atoms in the primitive cell, 10.80 Å³ per atom, 8.57 g/cm³", "Neighbours: Lu has 8 O at 2.17 to 2.68 Å [1 more O at 3.18 Å]. Fe has 6 O (2 at 1.99, 2 at 2.00 and 2 at 2.02 Å) [FeO₆ octahedron]. O1 has 2 Fe at 2.00 Å and 2 Lu at 2.17 and 2.24 Å. O2 has 2 Fe at 1.99 and 2.02 Å and 3 Lu (1 at 2.22, 1 at 2.43 and 1 at 2.68 Å). The shortest Lu–Fe distance is 3.02 Å, Lu–Lu 3.64 Å and Fe–Fe 3.77 Å.", "Formation energy: −2.814 eV per atom, from hcp Lu (space group P6_3/mmc, ferromagnetic in r²SCAN+D3, unlike the real metal; the moments lower it by about 25 meV per atom), ferromagnetic bcc Fe (space group Im-3m) and O₂ molecules.", "Magnetism: antiferromagnetic, with no net moment. Spins are opposed in all of the Fe–Fe pairs at 3.77 Å and in all at 3.79 Å. The spins form alternating (110) layers, 2.2 Å apart. The pairs that O bridges at over 140° are Fe–O–Fe at 3.79 Å (142°), all opposed. The moments within atomic spheres, whose radii are about 0.4 of each atom's shortest bond and so grow with it, are Fe ±3.79 μB.", "This is the lowest state found from 18 collinear starts. On the structure relaxed from parallel spins, rougher runs with fewer k-points give the states these energies in meV per Fe, by the share of Fe–Fe pairs that are opposed: this order (all at 3.78 Å, all at 3.80 Å and none at 5.20 Å), −267; half at 3.78 Å, all at 3.80 Å and none at 5.20 Å, −233; none at 3.78 Å, all at 3.80 Å and none at 5.20 Å, −197; all at 3.78 Å, half at 3.80 Å and none at 5.20 Å, −188; parallel, 0. With each relaxed and with the full k-points, this state lies 276 meV per Fe below parallel spins. The list leaves out further states, from −185 up.", "Band gap (r²SCAN+D3): 1.66 eV, direct, at the zone-boundary point k = (0, 0.5, 0.5). Here k is in the reciprocal axes of the conventional cell."]}, "run_times": {"this_calculation": ["r²SCAN+D3 single point, 5 runs (20 atoms): from 8 s (72 k-points, light settings) to 14 s (64 k-points, spin-polarised, light settings) on 4 vCPUs (AMD EPYC), summing to 61 s.", "r²SCAN+D3 single point, 19 runs (spin-polarised): from 5 s (20 atoms, 72 k-points, light settings) to 25 s (40 atoms, 32 k-points, light settings) on 16 vCPUs (AMD EPYC), summing to 5.2 min.", "r²SCAN+D3 relaxation, 2 runs (20 atoms, spin-polarised): 13 s (54 k-points, 5 steps) and 15 s (90 k-points, 6 steps) on 16 vCPUs (AMD EPYC).", "r²SCAN+D3 single point with band energies, 2 runs (20 atoms, 200 k-points, spin-polarised): 15 s (bands at 10 k-points) and 40 s (bands at 101 k-points) on 16 vCPUs (AMD EPYC).", "s-dftd3, D3 dispersion energies at several volumes (20 atoms): 1 s on 4 vCPUs (AMD EPYC).", "Together these used 1.8 vCPU-hours."]}}